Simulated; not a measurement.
{"formula": "K2MoAs2O9", "space_group": "P2_1/c", "property": "electric field gradients and quadrupole couplings", "method": {"name": "r²SCAN", "program": "dft", "known_error": "In our tests on 74 crystals, 83 quadrupole couplings of various elements lay typically 10% from the measured ones, and within 25% four times in five, though small ones can be far off."}, "notes": ["The gradients are for atoms at rest. Vzz is the tensor's principal value of largest size. A coupling is the size of eQVzz/h, for the isotope's tabulated quadrupole moment Q (Stone, IAEA, INDC(NDS)-0833, 2021). A site's number counts its element's sites in the structure's order.", "The remaining notes are on the crystal's structure and ground state.", "In a wide-gap oxide of Ti, V, Nb, Ta, Mo or W, the gap in r²SCAN is typically 0 to 15% below the measured edge of absorption, by our tests."], "caution": "Some of these results are doubtful; see the notes after them.", "structure": {"cell": {"a": 7.458, "b": 13.931, "c": 9.537, "beta": 115.95}, "sites": [["K", "4e", 0.0356, 0.0902, 0.355], ["K", "4e", 0.3367, 0.5468, 0.6262], ["Mo", "4e", 0.4287, 0.216, 0.1724], ["As", "4e", 0.1342, 0.1594, 0.8087], ["As", "4e", 0.2809, 0.6659, 0.9649], ["O", "4e", 0.0692, 0.0557, 0.8542], ["O", "4e", 0.0718, 0.727, 0.8228], ["O", "4e", 0.2075, 0.2378, 0.9627], ["O", "4e", 0.2131, 0.5635, 0.0096], ["O", "4e", 0.295, 0.1569, 0.7295], ["O", "4e", 0.3053, 0.1404, 0.2422], ["O", "4e", 0.3504, 0.7457, 0.1165], ["O", "4e", 0.4476, 0.636, 0.3908], ["O", "4e", 0.4424, 0.6614, 0.8863]], "relaxed_in": "r²SCAN", "starting_structure": "a measured one from the Crystallography Open Database"}, "values": {"sites": {"K1": {"Vzz_1e21_V_per_m2": 1.75, "asymmetry": 1.0, "isotope": "39K", "quadrupole_coupling_size_MHz": 2.55, "highest_NQR_line_MHz": 1.47}, "K2": {"Vzz_1e21_V_per_m2": -2.11, "asymmetry": 0.54, "isotope": "39K", "quadrupole_coupling_size_MHz": 3.08, "highest_NQR_line_MHz": 1.61}, "Mo": {"Vzz_1e21_V_per_m2": -8.11, "asymmetry": 0.84, "isotope": "95Mo", "quadrupole_coupling_size_MHz": 4.31, "highest_NQR_line_MHz": 1.17}, "As1": {"Vzz_1e21_V_per_m2": -13.1, "asymmetry": 0.72, "Vzz_axis": "at 22° to its shortest bond (to O)", "isotope": "75As", "quadrupole_coupling_size_MHz": 98.3, "highest_NQR_line_MHz": 53.2}, "As2": {"Vzz_1e21_V_per_m2": -13.4, "asymmetry": 0.81, "Vzz_axis": "at 19° to its shortest bond (to O)", "isotope": "75As", "quadrupole_coupling_size_MHz": 101, "highest_NQR_line_MHz": 55.7}, "O1": {"Vzz_1e21_V_per_m2": 14.4, "asymmetry": 0.15, "isotope": "17O", "quadrupole_coupling_size_MHz": 8.91, "highest_NQR_line_MHz": 2.66}, "O2": {"Vzz_1e21_V_per_m2": 13.2, "asymmetry": 0.88, "isotope": "17O", "quadrupole_coupling_size_MHz": 8.18, "highest_NQR_line_MHz": 2.2}, "O3": {"Vzz_1e21_V_per_m2": 12.3, "asymmetry": 0.39, "isotope": "17O", "quadrupole_coupling_size_MHz": 7.64, "highest_NQR_line_MHz": 2.23}, "O4": {"Vzz_1e21_V_per_m2": 14.2, "asymmetry": 0.09, "isotope": "17O", "quadrupole_coupling_size_MHz": 8.79, "highest_NQR_line_MHz": 2.63}, "O5": {"Vzz_1e21_V_per_m2": 13.6, "asymmetry": 0.08, "isotope": "17O", "quadrupole_coupling_size_MHz": 8.41, "highest_NQR_line_MHz": 2.52}, "O6": {"Vzz_1e21_V_per_m2": 5.6, "asymmetry": 0.44, "isotope": "17O", "quadrupole_coupling_size_MHz": 3.46, "highest_NQR_line_MHz": 1.0}, "O7": {"Vzz_1e21_V_per_m2": 12.3, "asymmetry": 0.41, "isotope": "17O", "quadrupole_coupling_size_MHz": 7.59, "highest_NQR_line_MHz": 2.21}, "O8": {"Vzz_1e21_V_per_m2": 5.5, "asymmetry": 0.26, "isotope": "17O", "quadrupole_coupling_size_MHz": 3.4, "highest_NQR_line_MHz": 1.01}, "O9": {"Vzz_1e21_V_per_m2": 13.4, "asymmetry": 0.14, "isotope": "17O", "quadrupole_coupling_size_MHz": 8.29, "highest_NQR_line_MHz": 2.48}}}, "ground_state": {"method": "r²SCAN", "program": "dft", "energy_above_hull_meV_per_atom": 0, "magnetic_order": "none"}, "notes_on_the_results": {"notes": ["By Löwdin's projections, As1's p orbital along the axis of Vzz holds 0.66 electrons, and the two across it 0.67 each on average; As2's p orbital along the axis of Vzz holds 0.66 electrons, and the two across it 0.67 each on average. These counts move charge from anions to cations, so they compare only between sites with like neighbours, and to about 0.03 electron. In our tests an imbalance of under 0.2 electron followed the gradient poorly.", "Where the asymmetry is near 1, Vzz's sign and axis say little."]}, "run_times": {"this_property": ["r²SCAN single point with electric field gradients (56 atoms, 48 k-points): 36 s on 16 vCPUs (AMD EPYC).", "r²SCAN single point (56 atoms, 48 k-points): 67 s on 16 vCPUs (AMD EPYC).", "Together these used 27 vCPU-minutes."]}}